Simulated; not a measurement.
{"formula": "AuF", "space_group": "P2_1/m", "property": "lattice thermal conductivity", "of": {"temperature_K": 300}, "method": {"name": "the phonons' Boltzmann equation with three-phonon, four-phonon and isotope scattering but none by electrons, and wave-like tunnelling between branches, on forces from r²SCAN+rVV10", "program": "The DFT code, phono3py 4.13 and FourPhonon 1.3, with our own scripts for the force constants", "known_error": "In our test of r²SCAN+rVV10 near 300 K on 14 crystals of layers or chains, and none of molecules, it was typically a factor of 1.4 from the measured value, and mostly too high. None of those was a metal or a magnet, or held hydrogen."}, "notes": ["The conductivity is a mean over directions, for the perfect lattice as it is at 0 K, whether or not that survives to this temperature.", "The force constants were fitted to the forces in 192 randomly displaced supercells, without the long-range forces of Born charges, which need a gap.", "Across weak bonds the value is the least sure: in three layered crystals, other random supercells moved it by 11 to 24%, and the ratio of the best direction to the worst by up to 37%.", "The strongest bonds set the cubic forces' share, which says little of a loosely held atom.", "The carriers' medians are weighted by the heat that each mode carries, and that of the free path needn't be the product of the other two. These medians follow whichever modes still carry the heat, so more scattering can raise them.", "The carriers' speed along a direction is only its part that way, and the figures that name no direction are of the mean.", "Branches are counted from the lowest at each wavevector.", "The phonons' mesh has 3,553 wavevectors, and a listed mode's share of the heat is that of all its equivalent wavevectors together. The modes nearest Γ also stand for the longer waves that the mesh misses, so their shares, and those of the lowest frequencies, depend on the mesh. The four-phonon rates are sampled at random, so the lifetime and share of a mode that is scattered mostly that way can be far off.", "Tunnelling between branches is in the conductivity, and is left out of the shares of the heat and of the medians.", "The grains' walls are taken to scatter every phonon. The values by axis within one grain include tunnelling.", "The heat capacity and the diffusivity too are the vibrations' alone.", "The supercells' electrons are smeared by 0.2 eV, which weakens any anomaly that comes from the Fermi surface.", "Wavevectors q are in the reciprocal axes of the conventional cell.", "The values leave out spin–orbit coupling."], "caution": "The crystal's structure or ground state is in some doubt; see the notes after the results.", "values": {"conductivity_W_per_m_K": 11, "conductivity_by_axis_W_per_m_K": {"a": 2.3, "b": 26, "c": 3.6}, "principal_conductivities_W_per_m_K": [1.9, 3.9, 26], "isotopically_pure_conductivity_W_per_m_K": 11, "conductivity_in_100_nm_grains_W_per_m_K": 7.9, "conductivity_by_axis_within_one_100_nm_grain_W_per_m_K": {"a": 1.8, "b": 19, "c": 2.6}, "frequency_below_which_heat_is_carried_in_100_nm_grains_cm-1": {"50%": 67, "90%": 179}, "percent_of_heat_by_the_lowest_three_branches_in_100_nm_grains": 75, "lattice_thermal_diffusivity_mm2_per_s": 4.1, "isochoric_heat_capacity_MJ_per_m3_K": 2.56, "heat_carriers": {"median_free_path_nm": 29, "median_speed_km_per_s": 2.0, "median_lifetime_ps": 12, "percent_of_heat_capacity_that_carries_half_the_heat": 5.7}, "heat_carriers_along_the_best_direction": {"median_speed_km_per_s": 2.0, "median_lifetime_ps": 12, "percent_of_heat_capacity_that_carries_half_the_heat": 4.7}, "heat_carriers_along_the_worst_direction": {"median_speed_km_per_s": 0.73, "median_lifetime_ps": 10, "percent_of_heat_capacity_that_carries_half_the_heat": 2.3}, "frequency_below_which_heat_is_carried_cm-1": {"50%": 63, "90%": 145}, "percent_of_heat_by_frequency_cm-1": {"0 to 50": 34, "50 to 100": 50, "100 to 150": 6, "150 to 200": 4, "200 to 250": 0, "250 to 300": 1, "over 300": 5}, "percent_of_heat_by_branch": {"1": 16, "2": 35, "3": 28, "4": 10, "5": 2, "6": 1, "7 to 12": 8}, "modes_that_carry_the_most_heat": [{"branch": 3, "at": "q = (0, 1/17, 0)", "equivalent_wavevectors": 2, "frequency_cm-1": 24, "speed_km_per_s": 4.0, "lifetime_ps": 94, "percent_of_heat": 1.4}, {"branch": 3, "at": "q = (1/19, 1/17, 0)", "equivalent_wavevectors": 4, "frequency_cm-1": 27, "speed_km_per_s": 3.8, "lifetime_ps": 50, "percent_of_heat": 1.1}, {"branch": 2, "at": "q = (1/19, 0, 0)", "equivalent_wavevectors": 2, "frequency_cm-1": 7, "speed_km_per_s": 2.0, "lifetime_ps": 270, "percent_of_heat": 0.9}, {"branch": 2, "at": "q = (0, 1/17, 1/11)", "equivalent_wavevectors": 4, "frequency_cm-1": 13, "speed_km_per_s": 2.2, "lifetime_ps": 100, "percent_of_heat": 0.7}, {"branch": 2, "at": "q = (1/19, 1/17, 0)", "equivalent_wavevectors": 4, "frequency_cm-1": 15, "speed_km_per_s": 2.6, "lifetime_ps": 60, "percent_of_heat": 0.6}, {"branch": 3, "at": "q = (1/19, 1/17, 1/11)", "equivalent_wavevectors": 4, "frequency_cm-1": 28, "speed_km_per_s": 3.6, "lifetime_ps": 33, "percent_of_heat": 0.6}, {"branch": 3, "at": "q = (0, 1/17, 1/11)", "equivalent_wavevectors": 4, "frequency_cm-1": 31, "speed_km_per_s": 3.7, "lifetime_ps": 23, "percent_of_heat": 0.5}, {"branch": 3, "at": "q = (1/19, 2/17, 0)", "equivalent_wavevectors": 4, "frequency_cm-1": 47, "speed_km_per_s": 3.5, "lifetime_ps": 31, "percent_of_heat": 0.5}], "heat_capacity_weighted_anharmonic_linewidth_percent_of_frequency": 2.0, "cubic_forces_at_classical_thermal_displacements_percent_of_harmonic": 19, "four_phonon_percent_of_heat_carrying_phonons_scattering": 17, "tunnelling_percent_of_conductivity": 1}, "structure": {"cell": {"a": 3.151, "b": 3.327, "c": 5.586, "beta": 93.24}, "sites": [["Au", "2e", 0.1073, 0.25, 0.3462], ["F", "2e", 0.7275, 0.25, 0.8706]], "relaxed_in": "r²SCAN+rVV10", "starting_structure": "a calculated one from the Open Quantum Materials Database"}, "ground_state": {"method": "r²SCAN+rVV10", "program": "dft", "energy_above_hull_meV_per_atom": 36, "magnetic_order": "none"}, "notes_on_the_results": {"notes": ["The direction of the lowest principal value lies 22° from the normal to b and c.", "In r²SCAN+rVV10 the crystal has no gap, or one of under 0.1 eV. Heat that electrons carry, which is most of a good metal's, is left out, and so is their scattering of phonons. In our test, InAs, InSb and black phosphorus, whose calculated gaps are under 0.1 eV, came within 13% of their measured conductivities. Cu, TiC and θ-TaN came within 15% of the lattice's part in published calculations that have that scattering, but W was 4 times as high. Al was about 2 to 3.5 times as high as published even without it. TiN, HfN, TaC and NbC, which were checked for their high values, were 4 to 9 times as high as published lattice parts.", "The conductivity would be 39% higher without four-phonon scattering, and 21% lower in the relaxation-time approximation. The rise without four-phonon scattering is more than those collisions' share suggests, partly since it rests on modes with little other scattering, which are sampled coarsely.", "Our own correction for the longest sound waves, which phono3py's mesh samples poorly, gives 4% of the conductivity.", "By the fitted force constants, the lowest optical mode at Γ is 74 cm⁻¹, moving the atoms mostly along a, with 92% of its kinetic energy on Au; and the lowest mode of the waves that double the cell, at q = (0, 0, 1/2), is 29 cm⁻¹, moving the atoms mostly along a, with 98% of its kinetic energy on Au. Under 40 cm⁻¹ the fit can be off by tens of cm⁻¹, and can hide a weak instability. A mode can be low because its atoms are heavy, so these shares needn't show which atom is held most loosely.", "A separate calculation of its harmonic spectrum, by frozen waves, found no imaginary mode at its own wavevectors.", "The remaining notes are on the crystal's structure and ground state.", "The ground state's bands, in r²SCAN+rVV10, touch or overlap only slightly, and that functional can close a real gap."]}, "run_times": {"this_property": ["Drawing of randomly displaced supercells: 2 s on 4 vCPUs (AMD EPYC).", "r²SCAN+rVV10 single point, 196 runs: from 5 s (16 atoms, 4×4×4 k-mesh) to 81 s (32 atoms, 100 k-points) on 16 vCPUs, summing to 64 min.", "phono3py and FourPhonon, phonon Boltzmann transport with three-phonon scattering and randomly sampled four-phonon processes, after a fit of force constants to given forces (4 atoms, 3,553 three-phonon q-points): 6.9 min on 16 vCPUs (AMD EPYC).", "Together these used 19 vCPU-hours."]}}